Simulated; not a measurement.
{"formula": "Ta3Nb6Rh", "space_group": "P2_1/m", "property": "orbital make-up of the electronic states", "method": {"name": "r²SCAN, with Löwdin's projections of the states", "program": "our DFT code", "known_error": "In our tests on 61 crystals, our DFT code and VASP agreed within 0.05 eV on a centre and 1 point on a share nine times in ten, but another choice of orbitals often changes a share by 10 to 60% of itself, and typically moves a centre by 0.1 eV, or by 0.3 for an early metal's d and 0.7 for a metal's p."}, "notes": ["Our DFT code projects the states on free atoms' orbitals, made orthogonal by Löwdin's method, and our own script averages over energy, so counts and shares are approximate.", "A shell's centre is the mean energy of the middle 80% of its filled states, over all its element's atoms, and its marks are the means around their 10% and 90% points. Its count includes its share of the bonds, so a formally empty shell has one too.", "Energies are from the Fermi level, and states are counted down to −12 eV, or −17 for Ta 5d and Nb 4d. A shell may have gaps between its marks, so its centre is a mean and needn't be a level. Weight in a distant band can pull a mark far out, and the centre too.", "Densities of states are of both spins, and are converged to about 5%, except beside narrow peaks and in dips. Those at the Fermi level are averaged over about 0.1 eV, so beside a steep edge they take in its tail.", "The rest of the states lies in shells that aren't named, such as most elements' outer s, or in no orbital, as between the atoms. Most metals' empty p shells aren't projected on, so their neighbours' counts and shares take in part of that weight.", "These states are calculated without spin–orbit coupling, which would split Ta 5d."], "structure": {"cell": {"a": 8.043, "b": 4.655, "c": 9.736, "beta": 105.72}, "sites": [["Ta", "2e", 0.0502, 0.25, 0.4005], ["Ta", "2e", 0.2498, 0.25, 0.0045], ["Ta", "2e", 0.8508, 0.25, 0.7993], ["Nb", "2e", 0.1514, 0.25, 0.6959], ["Nb", "2e", 0.3542, 0.25, 0.3072], ["Nb", "2e", 0.55, 0.25, 0.8979], ["Nb", "2e", 0.6475, 0.25, 0.1991], ["Nb", "2e", 0.7439, 0.25, 0.4996], ["Nb", "2e", 0.9509, 0.25, 0.1036], ["Rh", "2e", 0.451, 0.25, 0.6009]], "relaxed_in": "r²SCAN", "starting_structure": "a calculated one from the Alexandria database"}, "values": {"filled_shells": {"Ta 5d": {"electrons_per_atom": 3.9, "centre_eV": -1.76, "lower_mark_eV": -3.6, "upper_mark_eV": -0.4}, "Nb 4d": {"electrons_per_atom": 4.2, "centre_eV": -1.88, "lower_mark_eV": -3.9, "upper_mark_eV": -0.4}, "Rh 4d": {"electrons_per_atom": 8.2, "centre_eV": -3.28, "lower_mark_eV": -4.4, "upper_mark_eV": -1.4}}, "states_at_the_fermi_level_per_eV_per_atom": 0.92, "mean_states_per_eV_per_atom_in_ranges_from_the_fermi_level": {"−1.5 to 0 eV": 1.28, "−0.3 to 0 eV": 1.12, "0 to 0.3 eV": 0.79, "0 to 1.5 eV": 0.73}, "shares_at_the_fermi_level_percent": {"Nb 4d": 54, "Ta 5d": 26, "Rh 4d": 4, "the rest": 15}, "states_at_the_fermi_level_per_eV_per_atom_of_its_element": {"Ta 5d": 0.81, "Nb 4d": 0.83, "Rh 4d": 0.39}}, "ground_state": {"method": "r²SCAN", "program": "our DFT code", "energy_above_hull_meV_per_atom": 37, "magnetic_order": "none"}, "notes_on_the_results": {"notes": ["Within 1.5 eV of the Fermi level the density of states, per eV and atom and averaged over about 0.1 eV, is highest (1.45) at −0.80 eV. Within 1.5 eV of the Fermi level it is lowest (0.54) at +1.45 eV."]}, "run_times": {"this_property": ["Our DFT code, r²SCAN single point with density of states (20 atoms, 160 k-points, 882-point k-mesh for the density of states): 2.5 min on 16 vCPUs (Intel Xeon)."]}}